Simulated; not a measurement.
{"formula": "YInSe2", "space_group": "R-3m", "property": "lattice thermal conductivity", "of": {"temperature_K": 300}, "method": {"name": "the phonons' Boltzmann equation with three-phonon, four-phonon and isotope scattering, and wave-like tunnelling between branches, on forces from r²SCAN+rVV10", "program": "The DFT code, phono3py 4.13 and FourPhonon 1.3, with our own scripts for the force constants", "known_error": "In our tests near 300 K, some in PBEsol, crystals that were too anharmonic for this method or had imaginary modes came out at 0.3 to 4 times the measured value."}, "notes": ["The crystal is taken as perfectly ordered, and any mixing of its elements on one kind of site, as in a solid solution, would usually lower the conductivity, and greatly if their masses differ widely.", "Wavevectors q are in the reciprocal axes of the conventional cell."], "caution": "Some of these results are doubtful; see the notes after them.", "structure": {"cell": {"a": 4.107, "c": 23.024}, "sites": [["Y", "3a", 0, 0, 0], ["In", "3b", 0, 0, 0.5], ["Se", "6c", 0, 0, 0.2633]], "relaxed_in": "r²SCAN+rVV10", "starting_structure": "a calculated one, made by putting other elements into a structure from the Materials Project or the Crystallography Open Database and relaxing it with the learned potential PET-OMat"}, "values": {"conductivity_W_per_m_K": null}, "ground_state": {"method": "r²SCAN+rVV10", "program": "dft", "energy_above_hull_meV_per_atom": 33, "magnetic_order": "none"}, "notes_on_the_results": {"notes": ["The conductivity isn't settled, since at 300 K the calculated widths of its phonons are on average 9.6% of their frequencies, and we trust this perturbation theory only up to 8%. Without four-phonon scattering, whose calculated rates are unsure once they are so high, the mean width would be 3.9%. The fitted force constants give no imaginary phonon.", "The solution itself came to 1.01 W/(m K), as a mean over directions. That and the figures below may be far off, and count as no values. In our tests, crystals that were too anharmonic mostly came out at 0.4 to 0.9 times their measured conductivities, but CuI at 4 times. The force constants were fitted to the forces in 108 randomly displaced supercells, with Born charges found by perturbation theory with r²SCAN.", "By direction, the solution came to 1.19 W/(m K) in the plane of a and b, and 0.66 along c.", "The heat capacity is 1.44 MJ/(m³ K). In displacements as large as classical thermal motion's, the cubic forces are 21% of the harmonic ones. The strongest bonds set that figure, which says little of a loosely held atom. Over all the modes, most of which carry little heat, the phonons' widths are on average 9.6% of their frequencies, and would be 3.9% without four-phonon scattering. Four-phonon collisions make 29% of the scattering of those that carry the heat.", "Half of the heat is carried by phonons below 58 cm⁻¹, and nine tenths below 177, in a spectrum that reaches 229. Half is carried by free paths of over 3.2 nm, in modes that hold 4.6% of the heat capacity. Half is carried by phonons that are faster than 1.8 km/s, and half by those that live longer than 1.9 ps. These medians follow whichever modes still carry the heat, so more scattering can raise them.", "By frequency, in steps of 20 cm⁻¹ from zero, the shares of the heat are 22, 17, 13, 8, 12, 5, 4, 2, 9 and 6%, with 3% above 200. By branch, counted from the lowest at each wavevector, the first 6 carry 13, 15, 20, 7, 10 and 10%, and the other 6 together 24%.", "These are the 8 modes with the largest shares of the heat on this mesh of 3,969 wavevectors, each with its number of equivalent wavevectors, its frequency, speed and lifetime, and their joint share: branch 3 at q = (1/21, 0, 0), ×6, 17 cm⁻¹, 3.9 km/s, 29 ps, 4.6%; branch 2 at q = (1/21, 0, 0), ×6, 10 cm⁻¹, 2.4 km/s, 68 ps, 4.2%; branch 1 at q = (0, 1/21, 1/3), ×6, 14 cm⁻¹, 2.2 km/s, 50 ps, 2.5%; branch 2 at q = (1/21, 0, 1/3), ×6, 14 cm⁻¹, 2.2 km/s, 35 ps, 1.7%; branch 2 at q = (1/21, 1/21, 1/3), ×12, 20 cm⁻¹, 2.4 km/s, 16 ps, 1.5%; branch 1 at q = (1/21, 0, 0), ×6, 10 cm⁻¹, 2.3 km/s, 20 ps, 1.1%; branch 3 at q = (0, 1/21, 1/3), ×6, 24 cm⁻¹, 3.5 km/s, 9.0 ps, 1.1%; branch 3 at q = (0, 0, 1/3), ×2, 18 cm⁻¹, 3.8 km/s, 18 ps, 1.1%. The modes nearest Γ also stand for the longer waves that the mesh misses, so their shares, and those of the lowest frequencies, depend on the mesh. The four-phonon rates are sampled at random, so the lifetime and share of a mode that is scattered mostly that way can be far off.", "It would be 46% higher without four-phonon scattering, 1% higher with one isotope of each element, and 1% higher by relaxation times. Tunnelling between modes gives 11% of it, or 0.11 W/(m K), which is left out of the shares of the heat above. Our own correction for the longest sound waves, which phono3py's mesh samples poorly, gives 7% of the conductivity. In grains of 100 nm, whose walls scatter every phonon, it is 0.88 W/(m K), or 87% as much. That includes 0.11 W/(m K) of tunnelling, which was calculated again with the walls' scattering added to the modes' widths. Of the heat in those grains, tunnelling aside, half is carried below 76 cm⁻¹ and nine tenths below 180, and the lowest three branches carry 41%. With tunnelling, the conductivity within such a grain is 1.04 W/(m K) along a, 1.04 along b and 0.55 along c. Tunnelling isn't calculated again for the mean values without four-phonon scattering and with one isotope of each element, but is held at 0.11 W/(m K).", "By the fitted force constants, the lowest optical mode at Γ is 47 cm⁻¹, moving the atoms mostly perpendicular to c, with 68% of its kinetic energy on In, 19% on Se and 13% on Y; and the lowest mode of the waves that double the cell, at q = (0, 1/2, 1), is 30 cm⁻¹, moving the atoms mostly along c, with 98% of its kinetic energy on In. Under 40 cm⁻¹ the fit can be off by tens of cm⁻¹, and can hide a weak instability. A mode can be low because its atoms are heavy, so these shares needn't show which atom is held most loosely.", "At 300 K its phonons are strongly damped. Heat then also shifts their frequencies, which is left out, and can change the value by a third or more.", "A separate calculation of its harmonic spectrum, by frozen waves, found no imaginary mode at its own wavevectors.", "The remaining notes are on the crystal's structure and ground state.", "At its size, the gap in r²SCAN+rVV10 is typically 20 to 40% too narrow, by our tests, and can be under half the real one."]}, "run_times": {"this_property": ["Drawing of randomly displaced supercells: 1 s on 4 vCPUs (AMD EPYC).", "r²SCAN+rVV10 single point, 52 runs: from 8 s (24 atoms, 12 k-points) to 26 s (32 atoms, 24 k-points) on 16 vCPUs (AMD EPYC), summing to 9.8 min.", "r²SCAN+rVV10 single point, 60 runs: from 10 s (16 atoms, 12 k-points) to 34 s (28 atoms, 2×2×2 k-mesh) on 4 vCPUs (AMD EPYC), summing to 20 min.", "r²SCAN DFPT permittivity and Born charges with their ground state (4 atoms, 196 k-points, further k-points of its own for the field's response): 52 s on 4 vCPUs (AMD EPYC).", "phono3py and FourPhonon, phonon Boltzmann transport with three-phonon scattering and randomly sampled four-phonon processes, after a fit of force constants to given forces (4 atoms, 3,969 three-phonon q-points): 5.1 min on 16 vCPUs (AMD EPYC).", "Together these used 5.3 vCPU-hours."]}}